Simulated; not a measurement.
{"formula": "CaSiO3", "space_group": "P2_1/c", "property": "point defect", "of": {"defect": "Ni on Ca's site", "site": ["Ca", "4e", 0.0289, 0.1246, 0.2527]}, "method": {"name": "r²SCAN supercell at one k-point, searched from several starting structures in PBEsol, corrected for its size, and set against HSE06's band edges", "program": "VASP 6.6.1, with our DFT code for the band edges and the permittivity, and pydefect 0.10.1 for the correction", "known_error": "Twenty-nine levels of Ti to Cu, nearly all in tetrahedral semiconductors, were 0.2 eV from measured ones on average, but both in gaps of over 3.5 eV were 0.8 too high; formation energies were 0.5 eV off for Schottky and Frenkel pairs, nearly all in halides, and a like calculation of neutral oxygen vacancies was 0.8 eV off."}, "notes": ["An electron that might trap itself beside it wasn't sought. Only the nearest neighbours are listed, so longer bonds may be left out.", "The remaining notes are on the crystal's structure and ground state.", "The gap in r²SCAN is typically 20 to 30% too narrow, by our tests."], "caution": "Some of these results are doubtful; see the notes after them.", "values": {"stable_charges": null, "transition_levels": null, "formation_energy_with_fermi_level_at_valence_band_top_eV": null, "formation_energy_with_fermi_level_in_mid_gap_eV": null}, "structure": {"cell": {"a": 7.075, "b": 7.32, "c": 15.417, "beta": 95.51}, "sites": [["Ca", "4e", 0.0289, 0.1246, 0.2527], ["Ca", "4e", 0.2601, 0.6266, 0.5998], ["Ca", "4e", 0.2632, 0.1218, 0.602], ["Si", "4e", 0.2306, 0.1584, 0.9075], ["Si", "4e", 0.2306, 0.5924, 0.9076], ["Si", "4e", 0.4434, 0.6238, 0.3015], ["O", "4e", 0.0346, 0.6392, 0.8494], ["O", "4e", 0.0358, 0.1124, 0.8479], ["O", "4e", 0.2337, 0.1223, 0.0092], ["O", "4e", 0.2369, 0.6278, 0.0099], ["O", "4e", 0.2725, 0.1242, 0.39], ["O", "4e", 0.2997, 0.6238, 0.2144], ["O", "4e", 0.3299, 0.1253, 0.201], ["O", "4e", 0.4063, 0.6967, 0.8644], ["O", "4e", 0.4076, 0.0556, 0.8642]], "relaxed_in": "r²SCAN", "starting_structure": "a measured one from the Crystallography Open Database"}, "ground_state": {"method": "r²SCAN", "program": "our DFT code", "energy_above_hull_meV_per_atom": 0, "magnetic_order": "none"}, "notes_on_the_results": {"notes": ["Charges from +2 to −2 were calculated, in a supercell of 120 atoms whose images lie 10.2 Å apart. There, at one mean-value k-point, away from Γ, VASP relaxed 27 defect structures with PBEsol, and then, with r²SCAN, the best at each charge that the defect held. A relaxation stops, often at its first step in the second functional, once it is predicted to gain under 4 meV more in the first or 8 meV in the second, and that gain is counted. One that runs out of steps may have up to 50 meV left. The size correction (after Kumagai and Oba) uses a static permittivity of 6.8 to 7.3 by axis. Of three sites it is on the one that is lowest at a charge of 0, by 0.27 and 0.31 eV in PBEsol. Its other charges were started only there, and on another site its levels may differ.", "The band edges are HSE06's, by our DFT code, 6.7 eV apart. Aligned by the mean electrostatic potential, HSE06's valence-band top lies 0.81 eV below r²SCAN's, and its conduction-band bottom 0.30 eV above r²SCAN's, whose gap is 5.60 eV with the supercell's settings. Unless it is said below, a deep level stays put while those edges move, so its depth changes by that edge's shift.", "The defect's levels aren't settled, since at a charge of −2 a run didn't finish or didn't settle.", "The study goes on without counting those runs of the defect, so none of the numbers below is settled. As the Fermi level rises through the gap, the defect's charge goes from +2 to +1, then 0, then −1, then −2. (+2/+1) lies 0.03 eV above the valence-band top and 6.68 eV below the conduction-band bottom. (+1/0) lies 1.14 eV above the valence-band top and 5.57 eV below the conduction-band bottom. (0/−1) lies 5.47 eV above the valence-band top and 1.24 eV below the conduction-band bottom. (−1/−2) lies 5.94 eV above the valence-band top and 0.76 eV below the conduction-band bottom.", "At a charge of 0, with two unpaired electrons and 88% of the atoms' spin on one Ni, it has 6 O at 2.11 to 2.49 Å, where Ca had 7 O at 2.34 to 2.60 Å (of which 1 O is now 3.27 Å away). At a charge of −1, with one unpaired electron and 93% of the atoms' spin on one Ni, it has 5 O at 2.10 to 2.59 Å, where Ca had 7 O at 2.34 to 2.60 Å (of which 2 O are now 2.61 to 3.33 Å away), and lies 0.3 Å off the site. At a charge of +1, with one unpaired electron and 75% of the atoms' spin on one Ni, it has 6 O at 1.94 to 2.52 Å, where Ca had 7 O at 2.34 to 2.60 Å (of which 1 O is now 3.34 Å away), and lies 0.3 Å off the site. At a charge of +2, it has 6 O at 1.92 to 2.41 Å, where Ca had 7 O at 2.34 to 2.60 Å (of which 1 O is now 3.35 Å away). At a charge of −2, it has 2 O at 1.87 Å, where Ca had 7 O at 2.34 to 2.60 Å (of which 5 O are now 2.72 to 4.03 Å away), and lies 1.5 Å off the site.", "Formation energy, not settled: 0.64 eV with the Fermi level in mid-gap (−0.54 eV at the valence-band top and −1.37 eV at the conduction-band bottom), under the conditions of growth that favour the defect most, with chemical potentials, counted from the elements at 0 K, of −1.33 eV for Ni and −6.22 eV for Ca, in equilibrium with solid CaNiSi₂O₆ from the Materials Project. Where the energy is below zero, the defect would form until it had moved the Fermi level.", "At a charge of −1 the defect can capture a hole from the valence-band top, which frees 5.47 eV. Its luminescence isn't settled, since its levels aren't, so these numbers are only for information. The atoms then move, by 3.1 amu^½ Å in mass-weighted distance, and give 1.38 eV to phonons, so the emission peaks at 4.09 eV. Of that relaxation, 0.36 eV is the correction for the cell's size, mostly for the ions' polarisation beyond it. The motion and its forces are only those within the cell. By the forces that set off that motion, the phonons' mean energy is 60 meV, and so the Huang–Rhys factor is 23. That makes the band 0.68 eV wide at half its height in the cold, and 0.75 eV at 300 K. The two states' parabolas cross 3.0 eV up, which is the classical barrier to capture without light. Any error in HSE06's gap passes into these energies.", "At a charge of −2 at least one starting structure didn't settle, or rearranged the whole cell, and is left out. Where Ni has a partly filled d or f shell, its levels are less sure, since r²SCAN misplaces such a shell. At a charge of +2 a state with two unpaired electrons lay lowest in PBEsol, but had some of its charge in a band. So the one that was kept, with no unpaired electrons, may be an excited state, and that charge more stable than it seems. That near the valence-band top, and at so high a charge, (+2/+1) may not lie in the gap at all, given the error of the correction for the cell's size."]}, "run_times": {"this_property": ["Our DFT code, r²SCAN single point (60 atoms, 18 k-points): 12 s on 16 vCPUs (AMD EPYC).", "Our DFT code, HSE06 single point with band energies (60 atoms, 8 k-points, bands at 1 k-point): 2.9 min on 32 vCPUs (AMD EPYC).", "Our DFT code, r²SCAN single point with band energies (60 atoms, 24 k-points, bands at 4 k-points): 21 s on 16 vCPUs (AMD EPYC).", "Our DFT code, r²SCAN DFPT Γ-point phonons, permittivity and Born charges with their ground state (60 atoms, 18 k-points, further k-points of its own for the field's response): 5.3 min on 16 vCPUs (AMD EPYC).", "pydefect, finite-size charge corrections, 24 runs: 2 to 4 s each on 4 vCPUs, summing to 66 s.", "Its runs, timed or not, include those on the perfect crystal, and any on an element, but not those behind its hull of competing phases."]}}